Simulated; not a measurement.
{"material": "amorphous SiO₂/largely crystalline HfO₂ with an oxide layer of 50% Dy and 50% Nd", "family": "dipole layers between amorphous silica and largely crystalline hafnia", "design": {"dopant": "Dy", "codopant": "Nd", "share": 50}, "added_cations_1e14_per_cm2": {"Dy": 3.63, "Nd": 3.63}, "method": "Learned potentials made this structure. NEP89 quenched the two films, and PET-MAD relaxed them, and then, with every mass set to 25 u, melted the middle of the stack at 5000 K, held it at 3200 K for 4.5 ps, cooled it to 1400 K in 9 ps and then to 100 K, and relaxed it. r²SCAN in our DFT code at 500 eV (PAW, Γ point, dipole correction) then relaxed it for up to 12 steps, towards 0.12 eV/Å. Atoms tagged 0 stayed where the potentials put them, and those tagged 2 moved as one body. The undoped stacks' and crystalline oxides' values were calculated beforehand in our DFT code, with the same PAW files. A threshold shift is the vacuum step of a blank, which is the same stack with a layer of HfO₂, less this stack's. The learned potential is poor for open 4f shells, so it melted Y in place of Dy, and only the DFT relaxation tells the two apart. There Dy is trivalent, with its 4f electrons held in the core, so their levels are left out of the gap. The learned potential is poor for open 4f shells, so it melted La in place of Nd, and only the DFT relaxation tells the two apart. There Nd is trivalent, with its 4f electrons held in the core, so their levels are left out of the gap.", "check_against_measurements": "This method missed its check: for six elements, differences between mean shifts were 0.32 V off, where 0.25 was allowed and predicting no change gives 0.44. That supports a large change's direction, and not its size. The other quantities are unchecked. Measured with Dy alone, in other stacks: about −0.25 V from a 1 nm cap, of which an unknown share reached the interface (Van Elshocht et al., Journal of Vacuum Science and Technology B 27, 209, 2009). No measured shift was compared for Nd.", "limits": "There is no silicon channel, gate metal or fixed charge, and the layer was put at the interface by hand. The potentials have no explicit long-range electrostatics. PET-MAD's energies favour large dipoles more than r²SCAN's do, so it probably exaggerates differences between layers. The slab's free faces can set its gap. The melt's height is fixed by an assumed volume for each oxide, which the added thickness mostly repeats.", "note": "This is one small glass. Its step scatters from glass to glass by 0.6 to 1.2 V, depending on the layer, so only the mean of many is a prediction. A state's shares are as our DFT code divides it among the atoms, and another division would give other shares.", "caution": "Some of these results are doubtful; see the notes after them.", "zero_of_the_shifts": "The blank only adds HfO₂ to HfO₂, which should shift nothing, yet its vacuum step lies 0.26 ± 0.05 V from that of the stack with no layer, for an unknown cause. So the zero of these shifts is unsure by about that much, and those from the blank were mostly more negative than the measured ones.", "threshold_shift_of_all_cells_V": {"mean": -0.592, "standard_error": 0.069, "cells": 128, "mean_from_the_stack_with_no_layer": -0.327}, "r2SCAN": {"vacuum_step_hafnia_less_silica_eV": -0.718, "slab_gap_eV": 4.279, "highest_filled_state_shares": {"O": 0.96, "Si": 0.0, "Hf": 0.04, "Nd": 0.0, "Dy": 0.0}, "lowest_empty_state_shares": {"O": 0.56, "Si": 0.02, "Hf": 0.23, "Nd": 0.12, "Dy": 0.07}, "threshold_shift_V": -0.901, "largest_force_left_eV_per_angstrom": 0.097, "dopants": {"Dy": {"effective_coordination_number": 4.98, "oxygen_bond_angstrom": 2.234, "share_of_its_oxygens_on_Si": 0.65, "share_of_its_oxygens_on_Hf": 0.35}, "Nd": {"effective_coordination_number": 6.46, "oxygen_bond_angstrom": 2.431, "share_of_its_oxygens_on_Si": 0.28, "share_of_its_oxygens_on_Hf": 0.84}}, "Si_O_Si_bridges": 41, "oxygens_on_one_Si": 14, "O_O_bonds": 0}, "structure_from_the_learned_potentials": {"cell_angstrom": [10.5, 10.5, 30.0], "elements": "O O O O O O Si Si O Si Si O Si Si O O O Si O O O O O Si O Si O O O O O O Si O O Si Si Si O Si O O O O Si O O O Si O O Si Si Si O Si O O O Si O Si O O O Si O O O Si O O O Hf O Hf O O Hf O O O O O Hf Hf O O O O O O Hf O Hf O O O O Hf O O O O O O Hf Hf Hf Hf O O Hf O O O Hf Hf O O O Hf O O O Hf Hf Hf O Hf O O O Hf Hf O O Hf O O O O O Hf O O O Nd O O Nd Nd Nd Dy Dy O O Dy O O O O O Dy", "tags": "01001011010111000000111110000110010111011001010100001110001000111111111121122112221212221211211211112221111212112222212221212222212112111211211111111111111111111111", "positions_angstrom": [[6.141, 8.973, 7.701], [1.29, 6.356, 12.387], [9.391, 1.949, 9.46], [10.166, 5.298, 6.654], [0.714, 7.77, 10.354], [6.963, 2.756, 8.813], [8.341, 3.187, 9.577], [9.203, 9.043, 14.046], [1.742, 6.793, 5.882], [4.546, 8.777, 10.878], [8.683, 5.002, 7.261], [9.021, 0.444, 11.537], [7.86, 2.283, 17.188], [2.823, 10.107, 13.145], [5.403, 3.307, 6.855], [3.148, 7.397, 8.059], [1.824, 9.548, 8.384], [3.17, 6.574, 6.655], [3.683, 3.306, 8.833], [4.172, 9.455, 9.45], [5.924, 9.208, 11.623], [5.112, 2.782, 18.924], [9.31, 8.021, 15.35], [3.585, 3.516, 10.497], [9.385, 6.108, 11.533], [0.199, 6.823, 6.405], [8.494, 9.266, 6.977], [4.538, 7.1, 5.926], [6.724, 8.22, 5.405], [3.786, 2.294, 11.557], [0.928, 3.725, 13.202], [7.877, 6.436, 7.039], [0.592, 8.653, 8.971], [2.131, 4.212, 10.838], [10.077, 9.801, 9.454], [9.03, 0.402, 9.964], [0.049, 7.224, 11.734], [6.52, 8.575, 13.045], [7.638, 0.006, 9.215], [7.826, 5.962, 11.982], [5.302, 8.041, 13.926], [3.407, 5.007, 6.906], [8.854, 4.558, 8.834], [3.144, 5.007, 13.226], [5.357, 8.448, 6.344], [6.98, 0.948, 16.969], [4.016, 9.436, 6.686], [4.219, 0.468, 13.394], [8.147, 7.855, 6.195], [7.968, 3.675, 6.575], [6.979, 1.038, 6.868], [7.304, 10.127, 7.688], [4.567, 2.031, 13.003], [5.411, 5.795, 10.271], [7.655, 9.499, 13.769], [4.506, 4.257, 7.822], [0.11, 7.644, 7.807], [5.345, 5.358, 8.735], [7.474, 7.317, 12.726], [3.329, 9.028, 8.134], [9.567, 7.525, 5.427], [6.842, 2.643, 7.203], [8.107, 3.318, 11.16], [3.302, 8.993, 11.938], [4.581, 7.131, 10.736], [7.541, 3.172, 12.714], [4.737, 4.545, 11.015], [2.419, 9.035, 14.329], [6.959, 5.938, 10.617], [1.804, 4.757, 12.346], [10.068, 8.34, 12.818], [1.661, 0.56, 12.686], [10.364, 3.59, 24.593], [3.285, 9.306, 19.362], [1.891, 5.436, 18.856], [10.362, 10.28, 23.067], [5.112, 9.162, 22.78], [6.864, 7.764, 20.263], [5.091, 6.751, 20.471], [5.112, 6.44, 22.581], [5.113, 3.91, 22.771], [6.86, 3.591, 24.59], [8.995, 7.952, 18.381], [8.612, 9.165, 22.775], [5.11, 1.376, 20.492], [6.862, 5.029, 23.061], [10.365, 6.396, 24.533], [10.36, 1.147, 24.544], [6.891, 5.311, 20.929], [1.611, 9.16, 22.776], [8.306, 5.447, 18.714], [3.387, 5.302, 20.914], [1.611, 7.688, 24.164], [6.781, 0.075, 20.811], [3.359, 4.0, 19.234], [8.613, 3.915, 22.778], [10.328, 7.866, 20.572], [7.393, 4.789, 13.014], [10.341, 5.367, 20.782], [8.594, 6.726, 16.904], [5.12, 1.189, 22.583], [8.612, 6.442, 22.578], [3.359, 8.836, 24.595], [3.344, 7.844, 20.773], [5.15, 5.343, 18.98], [10.365, 0.052, 20.965], [6.772, 4.018, 19.311], [1.612, 2.441, 24.169], [8.628, 6.673, 20.406], [5.112, 7.689, 24.167], [3.74, 4.085, 17.005], [3.016, 6.444, 15.583], [10.364, 5.027, 23.061], [3.363, 6.394, 24.536], [1.617, 6.437, 22.578], [10.36, 8.837, 24.592], [3.362, 10.274, 23.066], [10.453, 9.411, 19.204], [6.862, 6.397, 24.536], [6.863, 8.838, 24.593], [8.613, 1.195, 22.584], [1.573, 1.562, 20.491], [1.614, 3.908, 22.774], [1.66, 8.076, 18.737], [3.364, 3.588, 24.592], [3.363, 5.026, 23.062], [8.611, 7.692, 24.163], [5.114, 2.443, 24.166], [3.365, 1.146, 24.536], [8.589, 1.374, 20.491], [1.608, 1.188, 22.586], [4.744, 0.171, 18.73], [10.353, 5.748, 16.665], [6.862, 10.28, 23.068], [0.16, 0.892, 16.025], [10.294, 2.536, 20.451], [3.466, 0.021, 20.986], [8.613, 2.442, 24.17], [6.832, 3.537, 16.974], [6.686, 7.045, 16.687], [6.867, 1.148, 24.544], [9.367, 2.291, 16.584], [3.372, 2.581, 20.762], [1.589, 6.659, 20.426], [1.678, 0.09, 19.13], [6.132, 2.358, 12.747], [6.843, 2.615, 20.774], [4.812, 2.003, 16.678], [4.634, 7.917, 18.541], [8.274, 2.642, 18.766], [6.801, 9.366, 18.478], [1.192, 7.72, 16.299], [10.443, 4.069, 18.556], [2.469, 3.968, 15.104], [4.734, 6.245, 16.993], [8.791, 0.059, 18.96], [0.325, 9.787, 17.102], [10.331, 1.67, 12.662], [8.623, 2.524, 13.659], [1.709, 1.981, 15.758], [4.173, 2.794, 14.398], [1.836, 2.759, 18.771], [9.977, 10.466, 14.39], [3.422, 7.187, 13.508]]}, "structure_after_r2SCAN": {"cell_angstrom": [10.5, 10.5, 30.0], "elements": "O O O O O O Si Si O Si Si O Si Si O O O Si O O O O O Si O Si O O O O O O Si O O Si Si Si O Si O O O O Si O O O Si O O Si Si Si O Si O O O Si O Si O O O Si O O O Si O O O Hf O Hf O O Hf O O O O O Hf Hf O O O O O O Hf O Hf O O O O Hf O O O O O O Hf Hf Hf Hf O O Hf O O O Hf Hf O O O Hf O O O Hf Hf Hf O Hf O O O Hf Hf O O Hf O O O O O Hf O O O Nd O O Nd Nd Nd Dy Dy O O Dy O O O O O Dy", "tags": "01001011010111000000111110000110010111011001010100001110001000111111111121122112221212221211211211112221111212112222212221212222212112111211211111111111111111111111", "positions_angstrom": [[6.141, 8.973, 7.701], [1.264, 6.42, 12.376], [9.391, 1.949, 9.46], [10.166, 5.298, 6.654], [0.737, 7.741, 10.309], [6.963, 2.756, 8.813], [8.347, 3.188, 9.566], [9.27, 9.204, 13.904], [1.742, 6.793, 5.882], [4.565, 8.8, 10.872], [8.683, 5.002, 7.261], [8.99, 0.469, 11.526], [8.073, 2.555, 16.867], [2.792, 10.189, 13.059], [5.403, 3.307, 6.855], [3.148, 7.397, 8.059], [1.824, 9.548, 8.384], [3.17, 6.574, 6.655], [3.683, 3.306, 8.833], [4.172, 9.455, 9.45], [5.94, 9.219, 11.616], [5.293, 3.05, 18.624], [9.496, 8.179, 15.169], [3.573, 3.562, 10.478], [9.369, 6.147, 11.526], [0.199, 6.823, 6.405], [8.494, 9.266, 6.977], [4.538, 7.1, 5.926], [6.724, 8.22, 5.405], [3.759, 2.327, 11.509], [0.906, 3.786, 13.103], [7.877, 6.436, 7.039], [0.592, 8.653, 8.971], [2.138, 4.308, 10.769], [10.077, 9.801, 9.454], [9.027, 0.4, 9.96], [0.033, 7.268, 11.692], [6.535, 8.613, 13.057], [7.638, 0.006, 9.215], [7.81, 6.0, 11.968], [5.303, 8.101, 13.943], [3.407, 5.007, 6.906], [8.854, 4.558, 8.834], [3.144, 5.073, 13.129], [5.357, 8.448, 6.344], [7.198, 1.208, 16.669], [4.016, 9.436, 6.686], [4.198, 0.525, 13.334], [8.147, 7.855, 6.195], [7.968, 3.675, 6.575], [6.979, 1.038, 6.868], [7.304, 10.127, 7.688], [4.584, 2.07, 12.921], [5.41, 5.816, 10.267], [7.678, 9.561, 13.73], [4.506, 4.257, 7.822], [0.11, 7.644, 7.807], [5.345, 5.358, 8.735], [7.461, 7.334, 12.746], [3.329, 9.028, 8.134], [9.567, 7.525, 5.427], [6.842, 2.643, 7.203], [8.153, 3.36, 11.143], [3.304, 9.058, 11.885], [4.574, 7.147, 10.752], [7.529, 3.199, 12.672], [4.75, 4.559, 11.004], [2.387, 9.115, 14.234], [6.958, 5.996, 10.592], [1.785, 4.829, 12.284], [10.05, 8.477, 12.642], [1.65, 0.63, 12.532], [10.529, 3.865, 24.241], [3.458, 9.575, 19.012], [2.037, 5.697, 18.506], [10.527, 10.555, 22.716], [5.278, 9.437, 22.429], [7.032, 8.042, 19.925], [5.261, 7.028, 20.122], [5.277, 6.715, 22.23], [5.278, 4.186, 22.42], [7.025, 3.866, 24.239], [9.148, 8.173, 18.124], [8.777, 9.44, 22.423], [5.276, 1.637, 20.148], [7.027, 5.304, 22.71], [10.53, 6.671, 24.181], [10.525, 1.422, 24.193], [7.041, 5.593, 20.596], [1.776, 9.436, 22.424], [8.464, 5.68, 18.424], [3.551, 5.577, 20.561], [1.776, 7.963, 23.813], [6.939, 0.333, 20.416], [3.504, 4.262, 18.884], [8.778, 4.19, 22.427], [10.51, 8.131, 20.284], [7.33, 4.81, 12.96], [10.507, 5.626, 20.423], [8.731, 6.902, 16.673], [5.285, 1.464, 22.232], [8.777, 6.718, 22.227], [3.524, 9.111, 24.243], [3.516, 8.125, 20.434], [5.322, 5.617, 18.635], [10.526, 0.327, 20.624], [6.931, 4.28, 19.012], [1.777, 2.716, 23.818], [8.796, 6.961, 20.081], [5.277, 7.964, 23.816], [3.948, 4.294, 16.742], [3.081, 6.585, 15.427], [10.53, 5.302, 22.71], [3.528, 6.669, 24.185], [1.782, 6.713, 22.227], [10.526, 9.113, 24.24], [3.527, 10.55, 22.715], [10.608, 9.654, 18.902], [7.027, 6.672, 24.184], [7.028, 9.114, 24.242], [8.778, 1.47, 22.232], [1.729, 1.83, 20.139], [1.779, 4.183, 22.423], [1.836, 8.318, 18.433], [3.529, 3.863, 24.24], [3.528, 5.301, 22.71], [8.776, 7.968, 23.812], [5.279, 2.718, 23.814], [3.53, 1.421, 24.184], [8.753, 1.635, 20.143], [1.773, 1.463, 22.235], [4.914, 0.442, 18.328], [10.489, 5.905, 16.433], [7.028, 10.556, 22.717], [0.31, 1.048, 15.819], [10.449, 2.798, 20.137], [3.656, 0.285, 20.626], [8.778, 2.717, 23.818], [7.02, 3.788, 16.632], [6.871, 7.397, 16.435], [7.032, 1.423, 24.192], [9.611, 2.553, 16.344], [3.528, 2.843, 20.41], [1.771, 6.917, 20.089], [1.838, 0.343, 18.796], [6.154, 2.335, 12.607], [7.013, 2.882, 20.471], [5.073, 2.223, 16.454], [4.82, 8.187, 18.212], [8.439, 2.92, 18.456], [6.978, 9.627, 18.172], [1.297, 7.829, 16.147], [10.58, 4.341, 18.332], [2.562, 4.079, 15.034], [4.933, 6.532, 16.663], [8.969, 0.316, 18.608], [0.482, 9.93, 16.833], [10.323, 1.784, 12.545], [8.612, 2.578, 13.628], [1.899, 2.03, 15.5], [4.281, 2.903, 14.282], [1.969, 3.027, 18.426], [10.009, 10.644, 14.213], [3.42, 7.256, 13.388]]}, "notes_on_the_results": {"known_limit": "Where our DFT code holds a lanthanide's 4f shell in the core, it uses pslibrary's PAW files with an added f projector. That projector was set by agreement with VASP, so a repeat in VASP isn't wholly independent. "}, "run_times": ["melt and quench of 2 cells with the learned potential PET-MAD, 64 runs (164 atoms): 3,372 to 6,911 s each on 4 vCPUs (AMD EPYC).", "r²SCAN relaxation in our DFT code, 128 runs (164 atoms): 130 to 1,704 s each on 16 vCPUs (AMD EPYC, Intel Xeon).", "HSE06 single point in our DFT code, 4 runs (164 atoms): 450 to 790 s each on 16 vCPUs (AMD EPYC)."]}